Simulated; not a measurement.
{"formula": "RbCO", "space_group": "I4/mmm", "property": "band gap", "method": {"name": "HSE06, without phonons or spin–orbit coupling, but for the values that name the coupling", "program": "dft", "known_error": "In our tests on 150 semiconductors to which it gave 1 to 4 eV, HSE06 missed the measured gap by 0.3 eV on average, and was up to about 1 eV too narrow in ionic ones."}, "notes": ["HSE06's band edges were sought on its k-mesh, at points where the ground state's bands lie at or near their edges, and where its own levels pointed to a narrower gap. So a place that symmetry doesn't fix is usually taken from those bands, and is only rough.", "Coordinates of k are in the reciprocal axes of the conventional cell."], "structure": {"cell": {"a": 4.126, "c": 12.999}, "sites": [["Rb", "4e", 0, 0, 0.1388], ["C", "4e", 0, 0, 0.4526], ["O", "4e", 0, 0, 0.3529]], "relaxed_in": "r²SCAN", "starting_structure": "a calculated one from the Materials Cloud three-dimensional crystals database, as copied in the data set Massive Atomic Diversity"}, "values": {"band_gap_eV": 3.51, "gap_type": "indirect, but nearly direct", "valence_top_at": "near k = (0.33, 0, 0)", "conduction_bottom_at": "Γ", "least_direct_gap_eV": 3.53, "least_direct_gap_at": "Γ", "band_gap_with_spin_orbit_eV": 3.51}, "ground_state": {"method": "r²SCAN", "program": "dft", "energy_above_hull_meV_per_atom": 353, "band_gap_eV": 2.76, "magnetic_order": "none"}, "notes_on_the_results": {"notes": ["Spin–orbit coupling doesn't change the gap in r²SCAN on this structure, and so is taken not to change HSE06's."]}, "run_times": {"this_property": ["HSE06 single point with band energies (6 atoms, 147 k-points, bands at 4 k-points): 6 s on 16 vCPUs (AMD EPYC).", "r²SCAN+SOC single point with band energies (6 atoms, 100 k-points, with a search for the band edges over many further k-points): 6 s on 16 vCPUs (AMD EPYC).", "Together these used 3.2 vCPU-minutes.", "Of these, the runs added for a study of the band edges with spin–orbit coupling (methods run: r²SCAN+SOC) used 96 vCPU-seconds.", "A calculation may also rest on runs that weren't added for it."]}}